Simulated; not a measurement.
{"material": "amorphous SiO₂/largely crystalline HfO₂ with an oxide layer of Ca", "family": "dipole layers between amorphous silica and largely crystalline hafnia", "design": {"dopant": "Ca", "codopant": null, "share": 50}, "added_cations_1e14_per_cm2": {"Ca": 7.26}, "method": "Learned potentials made this structure. NEP89 quenched the two films, and PET-MAD relaxed them, and then, with every mass set to 25 u, melted the middle of the stack at 5000 K, held it at 3200 K for 4.5 ps, cooled it to 1400 K in 9 ps and then to 100 K, and relaxed it. r²SCAN at 500 eV (PAW, Γ point, dipole correction) then relaxed it for up to 12 steps, towards 0.12 eV/Å. Atoms tagged 0 stayed where the potentials put them, and those tagged 2 moved as one body. The undoped stacks' and crystalline oxides' values were calculated beforehand in the DFT code, with the same PAW files. A threshold shift is the vacuum step of a blank, which is the same stack with a layer of HfO₂, less this stack's.", "check_against_measurements": "This method missed its check: for six elements, differences between mean shifts were 0.32 V off, where 0.25 was allowed and predicting no change gives 0.44. That supports a large change's direction, and not its size. The other quantities are unchecked. No measured shift was compared for Ca.", "limits": "There is no silicon channel, gate metal or fixed charge, and the layer was put at the interface by hand. The potentials have no explicit long-range electrostatics. PET-MAD's energies favour large dipoles more than r²SCAN's do, so it probably exaggerates differences between layers. The slab's free faces can set its gap. The melt's height is fixed by an assumed volume for each oxide, which the added thickness mostly repeats.", "note": "This is one small glass. Its step scatters from glass to glass by 0.6 to 1.2 V, depending on the layer, so only the mean of many is a prediction. A state's shares are as the DFT code divides it among the atoms, and another division would give other shares.", "zero_of_the_shifts": "The blank only adds HfO₂ to HfO₂, which should shift nothing, yet its vacuum step lies 0.26 ± 0.05 V from that of the stack with no layer, for an unknown cause. So the zero of these shifts is unsure by about that much, and those from the blank were mostly more negative than the measured ones.", "threshold_shift_of_all_cells_V": {"mean": -0.842, "standard_error": 0.079, "cells": 128, "mean_from_the_stack_with_no_layer": -0.578}, "r2SCAN": {"vacuum_step_hafnia_less_silica_eV": -0.172, "slab_gap_eV": 4.312, "highest_filled_state_shares": {"Si": 0.0, "O": 0.95, "Hf": 0.05, "Ca": 0.0}, "lowest_empty_state_shares": {"Si": 0.04, "O": 0.44, "Hf": 0.5, "Ca": 0.03}, "threshold_shift_V": -1.095, "largest_force_left_eV_per_angstrom": 0.101, "dopants": {"Ca": {"effective_coordination_number": 5.05, "oxygen_bond_angstrom": 2.335, "share_of_its_oxygens_on_Si": 0.45, "share_of_its_oxygens_on_Hf": 0.62}}, "Si_O_Si_bridges": 44, "oxygens_on_one_Si": 8, "O_O_bonds": 0}, "structure_from_the_learned_potentials": {"cell_angstrom": [10.5, 10.5, 29.0], "elements": "Si O Si O O O O O O Si O O Si O O O Si O O O Si O O O Si O O O O O Si O Si Si Si Si Si Si O O O O O Si Si O O O Si O O Si O Si Si O O Si O Si O O O O Si O O O O O Si O O O O Hf O O O O Hf O O Hf O Hf Hf O O O O O Hf O Hf O Hf O Hf Hf Hf O Hf O Hf O Hf O Hf O O Hf O O Hf O Hf O O O O O O Hf Hf Hf Hf O O O O Hf O O O O O O O O O Hf O O Ca O O Ca Ca O Ca O Ca Ca Ca O O O Ca O", "tags": "1101011001111011100000001111101011110001110010010010100110011011100100011222211212221212111121121112121222112221121122111211122112222222111122121111111111111111", "positions_angstrom": [[10.146, 3.854, 13.018], [7.786, 0.494, 12.727], [9.562, 9.841, 6.686], [0.002, 7.127, 11.671], [8.583, 8.67, 6.078], [1.149, 3.913, 12.463], [6.884, 2.996, 13.006], [3.155, 3.699, 8.242], [9.185, 4.072, 5.982], [4.592, 5.924, 13.256], [2.584, 10.379, 10.59], [0.349, 9.745, 11.812], [7.836, 7.773, 9.816], [2.905, 9.26, 7.974], [4.025, 8.339, 10.217], [3.57, 3.131, 11.629], [2.724, 9.093, 9.593], [1.441, 1.63, 7.677], [7.373, 2.01, 6.161], [2.531, 6.176, 7.692], [7.741, 3.559, 6.613], [5.068, 5.57, 7.971], [2.299, 7.861, 5.751], [6.284, 1.317, 8.433], [1.849, 10.402, 12.083], [1.425, 2.898, 10.013], [9.08, 8.79, 10.159], [5.547, 5.663, 14.525], [6.958, 9.384, 14.573], [8.574, 0.166, 7.703], [6.423, 10.287, 13.312], [7.752, 3.458, 8.268], [5.16, 8.343, 11.384], [6.872, 2.582, 9.34], [4.582, 4.2, 10.895], [7.918, 2.059, 12.249], [7.122, 0.737, 7.176], [2.515, 6.272, 6.074], [0.587, 4.054, 7.697], [2.448, 9.725, 13.377], [5.317, 4.958, 12.108], [3.674, 5.323, 10.134], [2.121, 0.061, 5.773], [1.067, 1.28, 6.108], [9.094, 6.28, 11.636], [4.037, 5.784, 5.597], [10.129, 0.573, 5.774], [1.304, 8.309, 9.79], [3.575, 5.255, 8.526], [0.416, 9.106, 7.198], [5.616, 3.43, 9.94], [7.108, 8.424, 6.777], [9.243, 4.705, 11.956], [5.492, 5.781, 6.411], [1.964, 9.177, 6.648], [6.508, 7.831, 10.703], [5.562, 9.752, 12.045], [1.657, 3.068, 8.414], [7.347, 8.009, 8.337], [1.949, 2.861, 11.541], [8.484, 6.316, 10.124], [6.373, 9.893, 6.618], [4.692, 7.453, 12.664], [1.708, 1.494, 12.346], [0.056, 8.516, 10.798], [0.985, 2.749, 5.399], [1.237, 5.369, 5.526], [7.791, 2.14, 10.612], [6.233, 7.219, 6.145], [6.572, 4.59, 6.085], [0.334, 4.105, 6.096], [8.184, 6.939, 12.762], [3.857, 8.459, 15.861], [2.254, 8.215, 21.78], [0.491, 3.281, 23.595], [4.003, 7.101, 22.067], [5.748, 5.694, 21.581], [0.433, 6.937, 20.02], [4.067, 1.612, 19.963], [7.507, 0.474, 23.532], [7.604, 2.768, 17.9], [3.999, 3.285, 23.594], [0.497, 0.472, 23.538], [3.997, 1.85, 22.069], [4.224, 1.866, 15.937], [0.503, 7.098, 22.074], [9.25, 0.444, 19.5], [7.495, 3.284, 23.591], [4.097, 9.66, 19.473], [1.177, 4.608, 18.153], [10.315, 9.35, 18.88], [2.19, 7.195, 17.85], [9.245, 4.434, 23.169], [0.53, 7.107, 15.504], [5.567, 5.789, 19.378], [2.241, 0.438, 21.584], [9.122, 7.714, 19.479], [3.824, 4.683, 19.309], [5.781, 0.656, 16.087], [2.245, 4.433, 23.169], [2.474, 0.495, 19.431], [5.747, 2.966, 21.774], [0.667, 8.5, 17.133], [3.995, 5.725, 23.535], [0.493, 1.848, 22.067], [4.009, 8.533, 23.595], [0.522, 2.771, 17.78], [9.587, 7.166, 17.662], [5.748, 4.435, 23.163], [7.502, 8.534, 23.593], [5.753, 8.218, 21.772], [3.928, 8.334, 17.863], [0.53, 1.528, 19.864], [9.246, 5.694, 21.588], [2.19, 5.859, 19.379], [3.101, 5.584, 13.591], [9.256, 9.686, 23.164], [9.256, 8.216, 21.78], [5.915, 1.51, 18.005], [7.602, 1.719, 19.845], [7.407, 6.818, 19.929], [0.508, 8.531, 23.601], [2.213, 9.782, 17.703], [5.896, 0.08, 19.41], [9.765, 5.644, 16.233], [7.498, 1.85, 22.063], [5.756, 9.683, 23.164], [7.744, 9.528, 19.507], [7.33, 1.965, 15.999], [5.75, 0.441, 21.581], [7.494, 5.726, 23.541], [7.503, 7.101, 22.068], [4.0, 0.474, 23.537], [2.244, 2.962, 21.784], [9.251, 0.441, 21.577], [2.239, 5.69, 21.585], [5.346, 6.875, 17.747], [3.927, 7.074, 19.937], [2.298, 1.854, 17.991], [9.316, 1.46, 17.785], [0.497, 5.723, 23.546], [2.254, 9.683, 23.169], [9.163, 4.018, 17.352], [9.245, 2.968, 21.775], [2.267, 0.614, 15.75], [5.444, 0.836, 14.024], [9.846, 4.461, 14.471], [4.774, 2.953, 13.922], [9.164, 8.265, 14.329], [5.701, 9.614, 17.448], [4.218, 2.983, 18.053], [0.725, 2.293, 15.911], [6.07, 7.526, 15.749], [7.532, 5.043, 13.82], [2.474, 7.643, 14.29], [0.007, 9.766, 15.719], [6.362, 4.209, 18.384], [8.187, 6.461, 15.508], [9.407, 1.275, 15.269], [9.449, 2.366, 12.874]]}, "structure_after_r2SCAN": {"cell_angstrom": [10.5, 10.5, 29.0], "elements": "Si O Si O O O O O O Si O O Si O O O Si O O O Si O O O Si O O O O O Si O Si Si Si Si Si Si O O O O O Si Si O O O Si O O Si O Si Si O O Si O Si O O O O Si O O O O O Si O O O O Hf O O O O Hf O O Hf O Hf Hf O O O O O Hf O Hf O Hf O Hf Hf Hf O Hf O Hf O Hf O Hf O O Hf O O Hf O Hf O O O O O O Hf Hf Hf Hf O O O O Hf O O O O O O O O O Hf O O Ca O O Ca Ca O Ca O Ca Ca Ca O O O Ca O", "tags": "1101011001111011100000001111101011110001110010010010100110011011100100011222211212221212111121121112121222112221121122111211122112222222111122121111111111111111", "positions_angstrom": [[10.066, 3.756, 13.014], [7.677, 0.453, 12.741], [9.562, 9.841, 6.686], [0.098, 6.859, 11.448], [8.583, 8.67, 6.078], [1.107, 3.783, 12.548], [6.83, 2.955, 12.936], [3.155, 3.699, 8.242], [9.185, 4.072, 5.982], [4.441, 5.898, 13.223], [2.625, 10.212, 10.637], [0.35, 9.521, 11.759], [7.841, 7.612, 9.779], [2.905, 9.26, 7.974], [4.059, 8.194, 10.103], [3.499, 3.052, 11.592], [2.748, 8.988, 9.573], [1.441, 1.63, 7.677], [7.373, 2.01, 6.161], [2.531, 6.176, 7.692], [7.741, 3.559, 6.613], [5.068, 5.57, 7.971], [2.299, 7.861, 5.751], [6.284, 1.317, 8.433], [1.786, 10.286, 12.063], [1.372, 2.923, 10.002], [9.096, 8.612, 10.129], [5.35, 5.553, 14.506], [6.738, 9.306, 14.474], [8.574, 0.166, 7.703], [6.271, 10.221, 13.205], [7.752, 3.458, 8.268], [5.178, 8.206, 11.288], [6.862, 2.577, 9.336], [4.519, 4.133, 10.889], [7.864, 1.999, 12.213], [7.122, 0.737, 7.176], [2.515, 6.272, 6.074], [0.587, 4.054, 7.697], [2.298, 9.719, 13.441], [5.206, 4.89, 12.124], [3.65, 5.291, 10.131], [2.121, 0.061, 5.773], [1.067, 1.28, 6.108], [9.163, 6.076, 11.46], [4.037, 5.784, 5.597], [10.129, 0.573, 5.774], [1.332, 8.201, 9.691], [3.575, 5.255, 8.526], [0.416, 9.106, 7.198], [5.597, 3.404, 9.945], [7.108, 8.424, 6.777], [9.253, 4.509, 11.804], [5.492, 5.781, 6.411], [1.964, 9.177, 6.648], [6.506, 7.588, 10.658], [5.599, 9.656, 11.843], [1.657, 3.068, 8.414], [7.347, 8.009, 8.337], [1.874, 2.792, 11.536], [8.501, 6.141, 9.963], [6.373, 9.893, 6.618], [4.696, 7.404, 12.611], [1.568, 1.378, 12.216], [0.088, 8.317, 10.714], [0.985, 2.749, 5.399], [1.237, 5.369, 5.526], [7.778, 2.075, 10.58], [6.233, 7.219, 6.145], [6.572, 4.59, 6.085], [0.334, 4.105, 6.096], [8.279, 6.815, 12.558], [3.683, 8.5, 15.718], [1.758, 8.179, 21.583], [-0.006, 3.246, 23.398], [3.506, 7.065, 21.87], [5.252, 5.659, 21.384], [-0.038, 6.906, 19.814], [3.553, 1.616, 19.762], [7.011, 0.439, 23.335], [7.094, 2.702, 17.69], [3.502, 3.25, 23.396], [0.001, 0.437, 23.341], [3.5, 1.814, 21.871], [3.786, 1.726, 15.71], [0.006, 7.062, 21.876], [8.799, 0.425, 19.314], [6.998, 3.248, 23.394], [3.645, 9.657, 19.29], [0.573, 4.706, 17.774], [9.903, 9.35, 18.752], [1.798, 7.192, 17.639], [8.749, 4.398, 22.971], [0.218, 7.11, 15.41], [5.074, 5.705, 19.207], [1.745, 0.402, 21.386], [8.629, 7.703, 19.303], [3.28, 4.644, 19.04], [5.297, 0.484, 15.933], [1.748, 4.397, 22.971], [2.002, 0.496, 19.227], [5.25, 2.93, 21.576], [0.252, 8.511, 17.013], [3.499, 5.689, 23.337], [-0.004, 1.812, 21.869], [3.513, 8.498, 23.398], [0.001, 2.757, 17.562], [9.14, 7.187, 17.494], [5.251, 4.399, 22.965], [7.006, 8.498, 23.396], [5.257, 8.182, 21.574], [3.546, 8.308, 17.709], [0.04, 1.542, 19.665], [8.749, 5.658, 21.39], [1.698, 5.853, 19.15], [2.916, 5.66, 13.467], [8.759, 9.65, 22.967], [8.76, 8.18, 21.582], [5.403, 1.424, 17.803], [7.105, 1.667, 19.638], [6.92, 6.771, 19.721], [0.011, 8.495, 23.403], [1.816, 9.776, 17.486], [5.464, 0.035, 19.245], [9.5, 5.599, 16.17], [7.002, 1.814, 21.865], [5.259, 9.647, 22.966], [7.323, 9.484, 19.358], [6.778, 1.898, 15.804], [5.254, 0.405, 21.384], [6.997, 5.691, 23.343], [7.006, 7.065, 21.87], [3.503, 0.439, 23.339], [1.748, 2.926, 21.586], [8.755, 0.405, 21.38], [1.743, 5.654, 21.388], [4.899, 6.793, 17.596], [3.435, 7.026, 19.74], [1.786, 1.87, 17.784], [8.822, 1.413, 17.575], [0.0, 5.687, 23.348], [1.758, 9.648, 22.971], [8.636, 3.954, 17.13], [8.748, 2.932, 21.578], [1.78, 0.632, 15.521], [5.207, 0.732, 13.831], [9.671, 4.503, 14.365], [4.78, 2.91, 13.942], [8.925, 8.185, 14.22], [5.405, 9.5, 17.378], [3.737, 2.934, 17.812], [0.195, 2.26, 15.715], [5.865, 7.45, 15.732], [7.377, 5.068, 13.641], [2.215, 7.601, 14.294], [-0.387, 9.745, 15.577], [5.851, 4.129, 18.21], [7.936, 6.422, 15.341], [8.889, 1.141, 15.138], [9.372, 2.265, 12.878]]}, "run_times": ["melt and quench of 2 cells with the learned potential PET-MAD, 64 runs (160 atoms): 2,224 to 5,007 s each on 4 vCPUs (AMD EPYC, Intel Xeon).", "r²SCAN relaxation, 128 runs (160 atoms): 94 to 841 s each on 16 vCPUs (AMD EPYC, Intel Xeon).", "HSE06 single point, 4 runs (160 atoms): 440 to 697 s each on 16 vCPUs (AMD EPYC, Intel Xeon)."]}